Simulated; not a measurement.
{"formula": "InAs", "space_group": "F-43m", "property": "an insulator's quasiparticle gap, as photoemission measures it", "method": {"name": "G₀W₀, starting from the crystal as relaxed in r²SCAN+rVV10", "program": "dft", "settings": {"start": "PBE"}, "in_general": "One step of many-body perturbation theory corrects a starting functional's band edges for screened exchange and correlation. Excitons, phonons and spin–orbit coupling, which usually lower absorption edges, are left out. Started from r²SCAN it averaged 0.1 eV above 24 simple solids' measured gaps, and started from HSE06 0.3, scattering by 0.2. From r²SCAN, shallow filled d levels left gaps too narrow, by 1.4 eV in CuCl and 0.5 in ZnO, probably partly because our basis is incomplete. The DFT code calculates the quasiparticle levels. Our own scripts extrapolate them in plane waves and k-points, interpolate the corrections onto the crystal's denser bands, and for heavy atoms may estimate spin–orbit coupling from its effect in r²SCAN."}, "values": {"band_gap_by_G₀W₀_from_PBE_in_eV": null, "least_direct_gap_by_G₀W₀_from_PBE_in_eV": null, "excess_of_the_least_direct_gap_over_the_band_gap_by_G₀W₀_from_PBE_in_eV": null}, "structure": {"cell": {"a": 6.083}, "sites": [["In", "4a", 0, 0, 0], ["As", "4c", 0.25, 0.25, 0.25]], "relaxed_in": "r²SCAN+rVV10", "starting_structure": "a measured one from the Crystallography Open Database"}, "notes_on_the_results": {"notes": ["G₀W₀ from PBE: no result, since PBE leaves this crystal with no gap, or one under 0.1 eV, and so would screen it as a metal."]}, "run_times": {"this_calculation": ["PBE ground state for G₀W₀, unfinished (2 atoms, 5×5×5 k-mesh): 2 s on 4 vCPUs (AMD EPYC)."]}}